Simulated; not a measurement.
{"formula": "MgIn2GeO6", "space_group": "R3", "property": "Bader charges", "method": {"name": "r²SCAN, with Bader's analysis of the density", "program": "our DFT code", "known_error": "In our tests on over 100 crystals, our DFT code's and VASP's mean charges of an element differed by 0.01 e in the median, and by about 0.3 e at most, in perchlorates, where our DFT code's match a calculation with all the electrons."}, "notes": ["A Bader charge is not an oxidation state: in a salt it's usually smaller, and in an alloy it also counts how the atoms share the space.", "Our own script averages the atoms' charges, and gives any maximum of the density on a bond between two like atoms of a non-metal or metalloid to those atoms.", "The remaining notes are on the crystal's structure and ground state.", "The gap in r²SCAN is typically 20 to 30% too narrow, by our tests."], "structure": {"cell": {"a": 5.249, "c": 13.837}, "sites": [["Mg", "3a", 0, 0, 0], ["In", "3a", 0, 0, 0.2176], ["In", "3a", 0, 0, 0.721], ["Ge", "3a", 0, 0, 0.5081], ["O", "9b", 0.0279, 0.7296, 0.5987], ["O", "9b", 0.0505, 0.3363, 0.1054]], "relaxed_in": "r²SCAN", "starting_structure": "a calculated one from the Alexandria database"}, "values": {"mean_charges_e": {"Mg": 1.76, "In": 1.96, "Ge": 2.51, "O": -1.37}, "mean_basin_volumes_Å3": {"Mg": 4.7, "In": 11.9, "Ge": 6.2, "O": 12.6}}, "ground_state": {"method": "r²SCAN", "program": "our DFT code", "energy_above_hull_meV_per_atom": 42, "magnetic_order": "none"}, "run_times": {"this_property": ["Our DFT code, r²SCAN single point with Bader charges (10 atoms, 7×7×7 k-mesh): 15 s on 4 vCPUs (AMD EPYC)."]}}